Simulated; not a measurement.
{"formula": "Ca9Y3Co4O24", "space_group": "P1", "property": "relaxed structure and formation energy", "method": {"name": "r²SCAN+U (U = 2.3 eV on Co)", "program": "dft", "known_error": "On oxides and halides with a U in our tests, it missed measured formation enthalpies by 0.03 eV per atom and volumes by 1% on average. Its competing phases and elements may have used any of our builds. Put on one zero, their energies agreed within 0.13 meV per atom in nine of ten, but about one magnetic run in fifty ended in another state."}, "notes": ["A learned potential took the relaxation's first steps, and DFT finished it. No distortion of lower symmetry was looked for, except any that an order of spins or orbitals brings, so the crystal may be unstable against one.", "The hull is built from a list of measured and predicted phases of these elements, in the same method. Most of those were relaxed by a learned potential and then loosely by DFT, which in a few left the potential's cell as it was.", "The energies of the metals with a U, and of O₂, F₂ and Cl₂, each have a shift that is fitted to measured formation enthalpies.", "A label such as Ca1 counts that element's sites, in the structure's order.", "The formation energy is relative to fcc Ca, hcp Y (ferromagnetic in r²SCAN, unlike the real metal; the moments lower that metal by about 40 meV per Y atom), Co's fitted energy and O₂'s fitted energy.", "In our tests on oxides, the gap in r²SCAN with a U missed measured ones by 0.5 eV on average, and was about as often too wide as too narrow.", "r²SCAN+U can choose the wrong magnetic order, or give one to a crystal that really has none."], "caution": "Some of these results are doubtful; see the notes after them.", "structure": {"cell": {"a": 6.311, "b": 8.749, "c": 9.009, "alpha": 90.96, "beta": 88.58, "gamma": 89.56}, "sites": [["Ca", "1a", 0, 0, 0], ["Ca", "1a", 0.0049, 0.5001, 0.5051], ["Ca", "1a", 0.2116, 0.6477, 0.1509], ["Ca", "1a", 0.3588, 0.9661, 0.3291], ["Ca", "1a", 0.3516, 0.4769, 0.8266], ["Ca", "1a", 0.7101, 0.5011, 0.1504], ["Ca", "1a", 0.7157, 1.0006, 0.6496], ["Ca", "1a", 0.8608, 0.1773, 0.3264], ["Ca", "1a", 0.8587, 0.6806, 0.8254], ["Y", "1a", 0.2136, 0.149, 0.646], ["Y", "1a", 0.5066, 0.1494, 0.0011], ["Y", "1a", 0.5056, 0.6478, 0.5037], ["Co", "1a", 0.1053, 0.3252, 0.0693], ["Co", "1a", 0.107, 0.8239, 0.5752], ["Co", "1a", 0.6124, 0.3242, 0.5794], ["Co", "1a", 0.6143, 0.826, 0.0801], ["O", "1a", 0.0304, 0.4946, 0.97], ["O", "1a", 0.044, 1.0009, 0.4693], ["O", "1a", 0.0549, 0.4125, 0.2452], ["O", "1a", 0.0487, 0.9346, 0.7447], ["O", "1a", 0.1718, 0.2146, 0.8994], ["O", "1a", 0.1757, 0.716, 0.4059], ["O", "1a", 0.2014, 0.1454, 0.1764], ["O", "1a", 0.1839, 0.6549, 0.6818], ["O", "1a", 0.3274, 0.3911, 0.5749], ["O", "1a", 0.325, 0.9043, 0.0679], ["O", "1a", 0.3901, 0.8949, 0.5784], ["O", "1a", 0.391, 0.393, 0.068], ["O", "1a", 0.5383, 0.158, 0.4744], ["O", "1a", 0.5259, 0.6679, 0.9749], ["O", "1a", 0.534, 0.2142, 0.7559], ["O", "1a", 0.5382, 0.7201, 0.26], ["O", "1a", 0.6778, 0.4349, 0.4041], ["O", "1a", 0.6785, 0.9341, 0.9033], ["O", "1a", 0.6684, 0.9972, 0.1832], ["O", "1a", 0.667, 0.4961, 0.6852], ["O", "1a", 0.8228, 0.2493, 0.0721], ["O", "1a", 0.822, 0.7522, 0.573], ["O", "1a", 0.8852, 0.7542, 0.0808], ["O", "1a", 0.8951, 0.2577, 0.584]], "relaxed_in": "r²SCAN+U (U = 2.3 eV on Co)", "before_relaxation": {"source": "a calculated one from the Materials Project", "space_group": "P1", "cell": {"a": 6.307, "b": 8.851, "c": 9.041, "alpha": 89.74, "beta": 88.75, "gamma": 89.87}, "sites": [["Ca", "1a", 0, 0, 0], ["Ca", "1a", 0.0014, 0.4985, 0.5006], ["Ca", "1a", 0.2194, 0.6414, 0.1423], ["Ca", "1a", 0.3599, 0.9619, 0.3207], ["Ca", "1a", 0.3618, 0.4664, 0.823], ["Ca", "1a", 0.7165, 0.4999, 0.1439], ["Ca", "1a", 0.7186, 0.9994, 0.6422], ["Ca", "1a", 0.8573, 0.18, 0.3216], ["Ca", "1a", 0.8597, 0.6804, 0.8212], ["Y", "1a", 0.2168, 0.1434, 0.6411], ["Y", "1a", 0.5018, 0.1427, 0.0005], ["Y", "1a", 0.5018, 0.642, 0.5008], ["Co", "1a", 0.1052, 0.3221, 0.0695], ["Co", "1a", 0.1064, 0.8203, 0.5698], ["Co", "1a", 0.6122, 0.3202, 0.5743], ["Co", "1a", 0.6117, 0.8204, 0.0739], ["O", "1a", 0.0387, 0.4887, 0.9632], ["O", "1a", 0.0445, 0.9962, 0.4636], ["O", "1a", 0.0445, 0.4217, 0.2463], ["O", "1a", 0.0484, 0.9298, 0.744], ["O", "1a", 0.1798, 0.21, 0.8898], ["O", "1a", 0.18, 0.7129, 0.3974], ["O", "1a", 0.1885, 0.1512, 0.1721], ["O", "1a", 0.1897, 0.6511, 0.6765], ["O", "1a", 0.3288, 0.3901, 0.57], ["O", "1a", 0.3358, 0.8941, 0.0651], ["O", "1a", 0.3918, 0.8887, 0.574], ["O", "1a", 0.3927, 0.3848, 0.0716], ["O", "1a", 0.5288, 0.1505, 0.4687], ["O", "1a", 0.5355, 0.6516, 0.9654], ["O", "1a", 0.5414, 0.2116, 0.7503], ["O", "1a", 0.5437, 0.7152, 0.2522], ["O", "1a", 0.6708, 0.4297, 0.3994], ["O", "1a", 0.6729, 0.9309, 0.8983], ["O", "1a", 0.6762, 0.9983, 0.1789], ["O", "1a", 0.6767, 0.4973, 0.6782], ["O", "1a", 0.8233, 0.2518, 0.0665], ["O", "1a", 0.8243, 0.7528, 0.5663], ["O", "1a", 0.8852, 0.7539, 0.0768], ["O", "1a", 0.8959, 0.2503, 0.5772]]}}, "values": {"formation_energy_eV_per_atom": -2.439, "energy_above_hull_meV_per_atom": 136, "band_gap_eV": 0.46, "density_g_per_cm3": 4.16, "volume_Å3_per_atom": 12.43, "magnetic_order": "ferromagnetic", "kind_of_order_is_decided_in_this_method": false, "net_moment_μB_per_formula_unit": 9.0, "dimensions_of_bonding": 3, "is_polar": true, "nearest_neighbours_Å": {"Co–O": 1.77, "Y–O": 2.29, "Ca–O": 2.3}, "neighbours": {"Ca1, Ca2, Ca4, Ca5 and Ca7": "8 O at 2.30 to 2.65 Å", "Ca3, Ca6, Ca8 and Ca9": "8 O at 2.34 to 2.64 Å", "Y1, Y2 and Y3": "8 O at 2.29 to 2.60 Å", "Co1, Co2, Co3 and Co4": "6 O at 1.77 to 1.96 Å [CoO₆ octahedron, uneven bonds, angles 86 to 95°]", "O1, O3, O14 and O23": "1 Co at 1.77 to 1.82 Å and 4 Ca at 2.36 to 2.56 Å", "O2, O4, O6, O7, O8, O10, O12, O13, O16, O17, O18, O19, O20, O21, O22 and O24": "1 Co at 1.79 to 1.96 Å, 1 Y at 2.29 to 2.56 Å and 3 Ca at 2.30 to 2.65 Å", "O5": "1 Co at 1.84 Å, 2 Y at 2.35 and 2.39 Å and 2 Ca at 2.36 and 2.65 Å", "O9, O11 and O15": "1 Co at 1.89 to 1.93 Å, 2 Y at 2.29 to 2.60 Å and 2 Ca at 2.35 to 2.62 Å"}, "shortest_distances_of_other_pairs_Å": {"Ca–Co": 2.96, "Y–Co": 2.99, "Ca–Ca": 3.32, "Ca–Y": 3.35, "Y–Y": 3.73}, "lowest_mixture_of_other_formulas": [{"formula": "CaCo2O4", "space_group": "Pmmn", "share_of_atoms": 0.35, "formation_energy_eV_per_atom": -1.879, "structure_is_from": "the Materials Project"}, {"formula": "CaO2", "space_group": "C2/c", "share_of_atoms": 0.338, "formation_energy_eV_per_atom": -2.259, "structure_is_from": "OQMD"}, {"formula": "Y2O3", "space_group": "Ia-3", "share_of_atoms": 0.188, "formation_energy_eV_per_atom": -3.96, "structure_is_from": "the Materials Project"}, {"formula": "CaO", "space_group": "Fm-3m", "share_of_atoms": 0.125, "formation_energy_eV_per_atom": -3.293, "structure_is_from": "the Materials Project"}], "energy_above_that_mixture_meV_per_atom": 136}, "notes_on_the_results": {"notes": ["Another state ties with parallel spins, which are shown by convention.", "The lowest orders that were compared lie within 1 meV per magnetic atom of each other, so in this method the crystal would order only below about 10 K, if at all, unless other pairs of spins couple more strongly.", "Through its 8 O, each Ca shares faces with 1 to 4 Ca, 0 to 3 Y and 2 Co, edges with 2 to 4 Ca and 0 to 2 Y, and corners with 1 to 4 Ca, 0 to 3 Y and 2 Co. Through its 8 O, Y1 shares faces with 4 Ca and 2 Co, edges with 3 Ca and 1 Y, and corners with 2 Ca, 2 Y and 2 Co. Through its 8 O, Y2 shares faces with 4 Ca and 2 Co, edges with 3 Ca and 1 Y, and corners with 4 Ca and 2 Co. Through its 8 O, Y3 shares faces with 4 Ca and 2 Co, edges with 4 Ca, and corners with 2 Ca, 2 Y and 2 Co. Through its 6 O, each Co shares faces with 4 to 5 Ca and 1 to 2 Y, and corners with 4 to 5 Ca and 1 to 2 Y.", "No other structure of this formula was found to lie lower.", "The magnetic order is undecided, since the lowest states are too close to rank with confidence.", "The gap depends on the order: in r²SCAN+U and on the same k-points, another state, with opposed spins and no net moment, has a gap that is 0.07 eV wider.", "Occupations of the d shells' natural orbitals, out of 1 for each spin, with U = 2.3 eV on Co: Co1, majority 1.00 × 3, 0.66, 0.64 and minority 0.99, 0.54, 0.47, 0.36, 0.35; Co2, majority 1.00 × 3, 0.67, 0.66 and minority 0.99, 0.56, 0.48, 0.36, 0.27; Co3, majority 1.00 × 3, 0.67, 0.66 and minority 0.99, 0.55, 0.42, 0.38, 0.32; Co4, majority 1.00 × 3, 0.66, 0.63 and minority 0.99, 0.54, 0.43, 0.39, 0.36.", "The electrons with a U may settle in several states, and this is the lowest that a search found in this cell.", "Whether the band gap is direct is left open, since the calculated cell is nearly 2 copies of a smaller one, whose bands it folds together."]}, "run_times": {"relaxation_and_ground_state": ["The learned potential PET-OMat, first guess at the structure, which DFT may not use (40 atoms): 12 s on 4 vCPUs (AMD EPYC).", "r²SCAN+U single point, 72 runs: from 29 s (40 atoms, 12 k-points, spin-polarised, light settings) to 9.2 min (80 atoms, 36 k-points, spin-polarised) on 16 vCPUs, summing to 2.4 h.", "r²SCAN+U search for the lowest filling of the orbitals, 2 runs (40 atoms, 6 k-points, spin-polarised, light settings): 14 to 26 min each on 4 vCPUs (Intel Xeon).", "r²SCAN+U search for the lowest filling of the orbitals (40 atoms, 6 k-points, spin-polarised, light settings): 2.4 min on 16 vCPUs (AMD EPYC).", "r²SCAN+U relaxation, 2 runs (40 atoms, spin-polarised): 11 min (36 k-points, 9 steps) and 37 min (72 k-points, 28 steps) on 16 vCPUs (Intel Xeon).", "r²SCAN+U single point with band energies, 2 runs (40 atoms, 72 k-points, spin-polarised): 5.6 min (bands at 143 k-points) and 6.1 min (bands at 75 k-points) on 16 vCPUs (Intel Xeon).", "Together these used 58 vCPU-hours."]}}